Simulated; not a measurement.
{"subject": "a clean grain boundary", "material": "Al (fcc)", "boundary": "Σ3 (11 11 -7)/(-1 -1 17)[1-10] asymmetric tilt boundary", "method": "Plane-wave PAW DFT in our DFT code, at 0 K, without vibrations or spin–orbit coupling. The cell is a periodic bicrystal of 167 atoms, with two equivalent boundaries about 20 Å apart. r²SCAN relaxed its atoms (to 0.01 eV/Å, from a shaken start in place of the program's test for saddles) and its third vector, with the other two held at r²SCAN's bulk lattice. The boundary's energy is the bicrystal's excess over the perfect crystal, on the same k-points in the plane. The work of separation is the energy to part one boundary into two faces in the same repeat, so it has no plastic work and no larger reconstruction. The faces are as the cut leaves them, and may keep part of the boundary. r²SCAN relaxed the faces on a coarser mesh, and their energy is on the bicrystal's. The values in PBEsol and RPBE are single points on r²SCAN's structures, scaled evenly to each method's own bulk volume. The bicrystal's mesh has 62 k-points, a Gaussian smearing of 0.15 eV is extrapolated to none, and the smooth cutoff's middle is 450 eV in r²SCAN, 450 eV in PBEsol and 450 eV in RPBE. The search for lower electronic states was on for these energies.", "search": "Potentials only proposed the structures. 1,800 trials, many with annealing, varied the grains' slide and the boundary's number of atoms, in one coincidence cell alone. Most ran on the learned potential NEP89, and the learned potential PET-MAD ranked the best. The first two searches, which were independent, ended on the same energy. r²SCAN relaxed 3 candidates, and this is the lowest that ended soundly, or the simplest within 0.003 J/m² plus 0.7% of it. The cut is the weakest that the potential found among 94 flat and wavy ones, with the two weakest compared in r²SCAN.", "lab_check": "This sort missed its lab check, of clean boundaries in metals. The median of three of our higher-energy boundaries stood for a polycrystal. The energies were measured hot, and ours are at 0 K. Works of separation are unchecked.", "our_tests": "These are of samples from all our crystals. Of 62 boundaries searched again, about three times as long and from other seeds, 4 fell by 3 to 5% in energy and no other by over 1%. In 30, grains 1.7 times as thick changed the energy by 1.3% on average (at most 6.5%), and the excess volume by 0.03 Å (10% of its mean). Relaxing 13 again, with no symmetry and the program's own tolerances and test for saddles, left 12 within 0.5%, while one grain of the other transformed. On six, VASP's r²SCAN was within 3% of our DFT code's in the work of separation, and in the energy within 4%, or 0.003 J/m² for a twin of 0.02.", "geometry": {"disorientation_deg": 60, "lower_grain's_directions": {"x": "[1-10]", "y": "[-7 -7 -22]"}, "r²SCAN_lattice_constants_A": [3.995, 3.995, 3.995], "in_series": ["the misorientation of the (111) twin, on other planes through [1-10], at 59.5° (the plane's inclination to (111))"]}, "boundary_energy_J_m2": {"r²SCAN": 0.489, "PBEsol": 0.398, "RPBE": 0.356}, "work_of_separation_J_m2": {"r²SCAN": 1.64, "PBEsol": 1.79, "RPBE": 1.36}, "agreement": "The methods agree on the sign of the boundary's energy, and span 27% of r²SCAN's value. The methods agree on the sign of the work of separation, and span 26% of r²SCAN's value.", "r²SCAN_plain_faces": {"about": "r²SCAN relaxed the perfect crystal's slab, 14 Å thick or more and in its smallest repeat, at the flat cut on this plane that the potential found weakest. Where the grains' planes differ, it's the mean of their two slabs. The work to those faces is the work of that cleaving less the boundary's energy.", "work_of_cleaving_the_perfect_crystal_J_m2": 2.11, "work_of_separation_to_those_faces_J_m2": 1.62}, "r²SCAN_form": {"about": "A bond joins atoms within 3.41 Å. An atom is disturbed if its nearest shells, of twelve or more atoms, lie, as a root mean square, over a tenth of the shortest bond from their places in either grain. A hole's radius is the distance from its middle to the nearest nucleus. Counts are for one boundary.", "excess_volume_A3_per_A2": 0.3, "repeat_in_coincidence_cells": 1, "repeat's_area_A2": 68.1, "the_boundary's_plane_is": "no mirror or glide plane", "disturbed_atoms_per_nm2": 27.9, "net_bonds_missing_per_nm2": 8.8, "bonds_cut_in_separation_per_nm2": 48.5, "shortest_distances_A": {"bicrystal": {"Al–Al": 2.7}, "bulk": {"Al–Al": 2.82}}, "roomiest_hole's_radius_A": {"bicrystal": 2.13, "bulk": 2.0}}, "r²SCAN_sites": {"about": "The 12 most disturbed of the boundary's unlike sites, and then the bulk's.", "columns": ["element", "height_over_the_boundary_A", "in_each_repeat", "bonds", "shortest_bond_A", "mean_bond_A", "voronoi_volume_A3"], "rows": [["Al", -0.12, 1, 11, 2.73, 2.83, 16.7], ["Al", 0.82, 1, 11, 2.7, 2.8, 16.0], ["Al", -1.52, 1, 11, 2.72, 2.83, 16.6], ["Al", -0.84, 1, 11, 2.72, 2.82, 16.5], ["Al", 0.1, 1, 13, 2.82, 2.99, 18.0], ["Al", 0.84, 1, 11, 2.72, 2.83, 16.7], ["Al", 1.51, 1, 11, 2.71, 2.78, 15.9], ["Al", 1.54, 1, 11, 2.72, 2.83, 16.7], ["Al", 2.23, 1, 11, 2.7, 2.78, 15.9], ["Al", 2.3, 1, 11, 2.73, 2.82, 16.6], ["Al", -0.74, 1, 13, 2.82, 2.99, 18.1], ["Al", -1.44, 1, 13, 2.82, 2.99, 18.0], ["Al", "bulk", null, 12, 2.82, 2.82, 15.9]]}, "r²SCAN_other_forms": [{"repeat_in_coincidence_cells": 1, "boundary_energy_J_m2": 0.506, "excess_volume_A3_per_A2": 0.16}, {"repeat_in_coincidence_cells": 1, "boundary_energy_J_m2": 0.508, "excess_volume_A3_per_A2": 0.3}], "r²SCAN_structure": {"about": "The relaxed bicrystal, in Cartesian Å. One boundary lies at z = 19.86, and the other at about 0.", "cell": [[2.825, 0.0, 0.0], [1.412, 24.092, 0.0], [0.0, 4.1, 39.716]], "atoms": ["Al 3.53 14.49 0.05", "Al 0.71 9.49 0.24", "Al 2.12 12.00 0.34", "Al 3.53 23.03 0.70", "Al 3.53 17.97 0.94", "Al 2.12 20.49 1.02", "Al 2.12 7.27 1.30", "Al 0.71 4.72 1.75", "Al 2.12 15.74 2.01", "Al 2.12 2.24 2.06", "Al 3.53 13.19 2.46", "Al 2.12 10.71 2.77", "Al 2.12 24.06 2.77", "Al 3.53 21.61 3.14", "Al 0.71 8.40 3.37", "Al 2.12 19.14 3.44", "Al 2.12 5.96 3.82", "Al 3.53 16.84 4.09", "Al 0.71 3.53 4.25", "Al 2.12 14.41 4.53", "Al 2.12 1.18 4.81", "Al 0.71 11.98 4.96", "Al 2.12 22.82 5.26", "Al 2.12 9.61 5.47", "Al 3.53 20.40 5.65", "Al 0.71 7.19 5.92", "Al 2.12 18.04 6.17", "Al 2.12 4.78 6.38", "Al 3.53 15.63 6.63", "Al 0.71 2.39 6.89", "Al 2.12 13.22 7.09", "Al 3.53 24.06 7.35", "Al 0.71 10.83 7.57", "Al 2.12 21.64 7.80", "Al 2.12 8.42 8.04", "Al 3.53 19.25 8.27", "Al 0.71 6.01 8.50", "Al 2.12 16.85 8.74", "Al 2.12 3.62 8.98", "Al 3.53 14.45 9.21", "Al 0.71 1.21 9.45", "Al 2.12 12.05 9.68", "Al 3.53 22.88 9.91", "Al 0.71 9.65 10.15", "Al 2.12 20.48 10.38", "Al 2.12 7.24 10.62", "Al 3.53 18.08 10.86", "Al 0.71 4.84 11.09", "Al 2.12 15.68 11.32", "Al 2.12 2.45 11.56", "Al 3.53 13.27 11.79", "Al 2.12 24.12 12.01", "Al 2.12 10.87 12.27", "Al 3.53 21.70 12.47", "Al 0.71 8.47 12.73", "Al 2.12 19.31 12.98", "Al 2.12 6.05 13.19", "Al 3.53 16.90 13.44", "Al 0.71 3.69 13.71", "Al 2.12 14.48 13.89", "Al 3.53 25.36 14.10", "Al 0.71 12.12 14.40", "Al 2.12 22.92 14.55", "Al 2.12 9.68 14.83", "Al 3.53 20.56 15.11", "Al 0.71 7.25 15.27", "Al 2.12 18.13 15.54", "Al 2.12 4.95 15.92", "Al 3.53 15.69 15.99", "Al 0.71 2.48 16.21", "Al 3.53 24.13 16.59", "Al 2.12 13.38 16.59", "Al 0.71 10.90 16.90", "Al 2.12 21.85 17.30", "Al 2.12 8.35 17.35", "Al 3.53 19.37 17.61", "Al 2.12 16.82 18.05", "Al 2.12 3.61 18.33", "Al 0.71 6.13 18.41", "Al 2.12 25.15 18.66", "Al 2.12 12.10 19.02", "Al 3.53 14.60 19.12", "Al 0.71 9.60 19.31", "Al 2.12 20.56 19.74", "Al 3.53 23.08 19.96", "Al 3.53 18.06 20.02", "Al 2.12 2.18 20.68", "Al 2.12 4.96 20.69", "Al 2.12 7.71 20.77", "Al 2.12 10.64 21.37", "Al 2.12 13.42 21.40", "Al 2.12 16.17 21.49", "Al 2.12 19.08 22.09", "Al 2.12 21.83 22.16", "Al 2.12 24.56 22.30", "Al 0.71 3.42 22.67", "Al 0.71 6.20 22.79", "Al 0.71 8.96 23.04", "Al 0.71 11.87 23.37", "Al 3.53 14.65 23.50", "Al 3.53 17.40 23.77", "Al 3.53 20.28 24.11", "Al 3.53 23.07 24.26", "Al 3.53 25.86 24.45", "Al 2.12 4.62 24.73", "Al 2.12 7.41 24.94", "Al 2.12 10.22 25.17", "Al 2.12 13.07 25.44", "Al 2.12 15.85 25.66", "Al 2.12 18.65 25.91", "Al 2.12 21.50 26.18", "Al 2.12 24.30 26.37", "Al 0.71 3.01 26.58", "Al 0.71 5.84 26.83", "Al 0.71 8.64 27.05", "Al 0.71 11.46 27.29", "Al 0.71 14.28 27.55", "Al 3.53 17.08 27.78", "Al 3.53 19.90 28.03", "Al 3.53 22.72 28.27", "Al 3.53 25.53 28.48", "Al 2.12 4.24 28.70", "Al 2.12 7.06 28.94", "Al 2.12 9.88 29.17", "Al 2.12 12.69 29.41", "Al 2.12 15.50 29.66", "Al 2.12 18.31 29.90", "Al 2.12 21.13 30.14", "Al 2.12 23.95 30.37", "Al 2.12 26.76 30.59", "Al 0.71 5.47 30.80", "Al 0.71 8.30 31.05", "Al 0.71 11.11 31.29", "Al 0.71 13.91 31.53", "Al 3.53 16.73 31.78", "Al 3.53 19.55 32.02", "Al 3.53 22.36 32.24", "Al 3.53 25.18 32.49", "Al 2.12 3.89 32.71", "Al 2.12 6.69 32.90", "Al 2.12 9.54 33.17", "Al 2.12 12.34 33.42", "Al 2.12 15.12 33.63", "Al 2.12 17.97 33.90", "Al 2.12 20.78 34.14", "Al 2.12 23.57 34.34", "Al 2.12 26.43 34.62", "Al 0.71 5.13 34.81", "Al 0.71 7.91 34.96", "Al 0.71 10.80 35.31", "Al 0.71 13.54 35.57", "Al 3.53 16.33 35.70", "Al 3.53 19.24 36.03", "Al 3.53 21.99 36.29", "Al 3.53 24.78 36.41", "Al 3.53 27.72 36.78", "Al 2.12 6.36 36.91", "Al 2.12 9.11 36.99", "Al 2.12 12.03 37.59", "Al 2.12 14.77 37.67", "Al 2.12 17.55 37.70", "Al 2.12 20.48 38.30", "Al 2.12 23.24 38.38", "Al 2.12 26.02 38.40", "Al 0.71 10.13 39.06", "Al 0.71 5.11 39.12", "Al 2.12 7.63 39.34"]}, "run_times": ["search for the boundary's low forms, on the learned potential NEP89 (in LAMMPS) and the learned potential PET-MAD, 2 runs: 1,093 to 1,114 s each on 16 vCPUs (AMD EPYC).", "r²SCAN relaxation of the bulk, in our DFT code (1 atoms): 8 s on 16 vCPUs (AMD EPYC).", "r²SCAN relaxation of one form of the boundary, with single points of it and of the perfect crystal, in our DFT code, 3 runs (165 to 167 atoms): 123 to 653 s each on 32 vCPUs (AMD EPYC, Intel Xeon).", "r²SCAN single points of the bicrystal and the perfect crystal, in our DFT code, 4 runs (165 to 167 atoms): 34 to 48 s each on one H100.", "search for the weakest cut, on the learned potential PET-MAD (167 atoms): 162 s on 16 vCPUs (AMD EPYC).", "r²SCAN relaxation and single point of the cleaved cell, in our DFT code, 2 runs (167 atoms): 51 to 54 s each on one H100.", "PBEsol relaxation of the bulk, in our DFT code (1 atoms): 8 s on 16 vCPUs (AMD EPYC).", "PBEsol single points of the bicrystal and the perfect crystal, in our DFT code (167 atoms): 32 s on one H100.", "PBEsol single point of the cleaved cell, in our DFT code (167 atoms): 29 s on one H100.", "RPBE relaxation of the bulk, in our DFT code (1 atoms): 9 s on 16 vCPUs (AMD EPYC).", "RPBE single points of the bicrystal and the perfect crystal, in our DFT code (167 atoms): 35 s on one H100.", "RPBE single point of the cleaved cell, in our DFT code (167 atoms): 28 s on one H100.", "search for the perfect crystal's weakest flat cut, on the learned potential PET-MAD (60 atoms): 41 s on 8 vCPUs (AMD EPYC).", "r²SCAN relaxation and single point of the cleaved cell, in our DFT code, 2 runs (60 atoms): 380 to 759 s each on 16 vCPUs (Intel Xeon)."]}